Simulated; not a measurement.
{"material": "amorphous SiO₂/largely crystalline HfO₂ with an oxide layer of 75% Ti and 25% Ga", "family": "dipole layers between amorphous silica and largely crystalline hafnia", "design": {"dopant": "Ga", "codopant": "Ti", "share": 75}, "added_cations_1e14_per_cm2": {"Ga": 1.81, "Ti": 5.44}, "method": "Learned potentials made this structure. NEP89 quenched the two films, and PET-MAD relaxed them, and then, with every mass set to 25 u, melted the middle of the stack at 5000 K, held it at 3200 K for 4.5 ps, cooled it to 1400 K in 9 ps and then to 100 K, and relaxed it. r²SCAN at 500 eV (PAW, Γ point, dipole correction) then relaxed it for up to 12 steps, towards 0.12 eV/Å. Atoms tagged 0 stayed where the potentials put them, and those tagged 2 moved as one body. The undoped stacks' and crystalline oxides' values were calculated beforehand in the DFT code, with the same PAW files. A threshold shift is the vacuum step of a blank, which is the same stack with a layer of HfO₂, less this stack's.", "check_against_measurements": "This method missed its check: for six elements, differences between mean shifts were 0.32 V off, where 0.25 was allowed and predicting no change gives 0.44. That supports a large change's direction, and not its size. The other quantities are unchecked. No measured shift was compared for Ga. Measured with Ti alone, in other stacks: about +0.25 V for 1 nm of its oxide (Maeng et al., Applied Physics Letters 96, 082905, 2010).", "limits": "There is no silicon channel, gate metal or fixed charge, and the layer was put at the interface by hand. The potentials have no explicit long-range electrostatics. PET-MAD's energies favour large dipoles more than r²SCAN's do, so it probably exaggerates differences between layers. The slab's free faces can set its gap. The melt's height is fixed by an assumed volume for each oxide, which the added thickness mostly repeats.", "note": "This is one small glass. Its step scatters from glass to glass by 0.6 to 1.2 V, depending on the layer, so only the mean of many is a prediction. A state's shares are as the DFT code divides it among the atoms, and another division would give other shares.", "zero_of_the_shifts": "The blank only adds HfO₂ to HfO₂, which should shift nothing, yet its vacuum step lies 0.26 ± 0.05 V from that of the stack with no layer, for an unknown cause. So the zero of these shifts is unsure by about that much, and those from the blank were mostly more negative than the measured ones.", "threshold_shift_of_all_cells_V": {"mean": 0.003, "standard_error": 0.065, "cells": 126, "mean_from_the_stack_with_no_layer": 0.259}, "r2SCAN": {"vacuum_step_hafnia_less_silica_eV": -2.1, "slab_gap_eV": 3.09, "highest_filled_state_shares": {"O": 0.96, "Si": 0.03, "Hf": 0.0, "Ti": 0.0, "Ga": 0.0}, "lowest_empty_state_shares": {"O": 0.2, "Si": 0.0, "Hf": 0.04, "Ti": 0.76, "Ga": 0.0}, "threshold_shift_V": 0.551, "largest_force_left_eV_per_angstrom": 0.07, "dopants": {"Ga": {"effective_coordination_number": 3.99, "oxygen_bond_angstrom": 1.85, "share_of_its_oxygens_on_Si": 0.5, "share_of_its_oxygens_on_Hf": 0.38}, "Ti": {"effective_coordination_number": 4.31, "oxygen_bond_angstrom": 1.871, "share_of_its_oxygens_on_Si": 0.38, "share_of_its_oxygens_on_Hf": 0.58}}, "Si_O_Si_bridges": 41, "oxygens_on_one_Si": 14, "O_O_bonds": 0}, "structure_from_the_learned_potentials": {"cell_angstrom": [10.5, 10.5, 29.0], "elements": "O O Si O O O O O O O Si O O O Si Si O O Si Si O O Si Si O O Si O Si Si O Si Si Si Si Si O Si Si O Si O Si O O O O O Si O O O O O O Si O O O O O O O Si O O Si O O O O O Hf O O Hf O O O O O Hf Hf Hf O Hf O O O O Hf O O O Hf O O Hf Hf O O O O O O O Hf O O O Hf Hf Hf O O O O O O O O Hf O O O Hf Hf Hf O Hf O Hf O O Hf O O O O Hf Hf Hf O O Ti O O O Ti O O Ga Ga O Ti O Ti O O O O Ti Ti O O O O", "tags": "01011101001011010000100101111100011100000000010100001111011111011111100021121221221111222221221111221121121221112112212122112112122221121122122111111111111111111111111", "positions_angstrom": [[8.918, 8.432, 8.427], [4.762, 0.378, 13.608], [9.775, 1.052, 7.194], [6.683, 2.267, 13.1], [2.165, 6.825, 10.447], [5.538, 0.721, 11.157], [4.837, 8.443, 8.025], [1.041, 8.981, 15.741], [6.283, 1.078, 8.641], [0.777, 1.049, 6.606], [0.182, 9.674, 11.993], [5.702, 6.305, 5.597], [0.509, 0.468, 11.115], [5.078, 6.691, 10.054], [7.134, 6.383, 6.469], [4.938, 10.102, 14.997], [3.78, 4.45, 5.342], [2.109, 9.531, 5.482], [1.842, 8.138, 6.323], [5.511, 2.351, 7.996], [1.523, 8.788, 12.024], [2.535, 3.349, 7.296], [4.111, 5.93, 5.993], [8.984, 5.355, 10.022], [6.579, 3.515, 7.773], [10.455, 10.2, 13.519], [0.452, 1.531, 9.932], [7.938, 10.356, 13.017], [2.693, 8.2, 11.097], [8.468, 8.385, 9.968], [4.159, 5.885, 7.617], [8.142, 3.76, 7.495], [2.794, 3.078, 8.865], [8.543, 5.844, 14.549], [1.402, 5.413, 10.464], [10.173, 3.748, 11.893], [8.94, 2.442, 6.894], [2.239, 0.499, 6.18], [9.228, 8.556, 6.837], [8.087, 7.658, 6.067], [5.133, 6.892, 8.46], [8.111, 5.044, 6.47], [3.501, 2.99, 6.031], [4.367, 2.756, 9.064], [4.866, 2.257, 6.521], [8.155, 7.135, 13.662], [2.849, 6.98, 5.674], [8.171, 6.775, 10.182], [3.508, 9.333, 8.355], [3.264, 0.193, 7.461], [6.653, 6.576, 8.011], [2.259, 8.384, 7.892], [7.237, 9.468, 9.986], [0.97, 4.773, 11.932], [5.457, 5.576, 12.45], [5.297, 1.49, 12.552], [0.204, 7.961, 6.38], [2.378, 4.379, 9.706], [7.998, 1.445, 10.7], [6.292, 8.11, 12.049], [3.854, 7.729, 12.113], [4.438, 2.86, 12.592], [8.663, 4.085, 9.006], [6.806, 0.544, 10.112], [3.264, 9.294, 9.986], [0.024, 5.728, 9.661], [5.203, 6.96, 11.656], [1.93, 1.792, 9.335], [10.484, 2.922, 10.538], [9.102, 10.183, 6.585], [2.8, 1.732, 5.249], [9.939, 0.973, 8.814], [10.311, 7.94, 23.325], [1.529, 2.522, 19.754], [8.548, 2.568, 19.888], [6.811, 2.692, 23.327], [1.549, 5.005, 20.137], [1.564, 3.985, 23.699], [3.311, 1.217, 21.937], [5.05, 2.49, 19.863], [10.309, 9.191, 21.741], [3.311, 2.69, 23.325], [5.074, 1.057, 18.226], [8.648, 1.09, 18.379], [6.426, 4.606, 17.88], [10.367, 8.973, 19.646], [8.561, 1.546, 23.751], [3.311, 6.468, 21.939], [6.812, 6.467, 21.939], [8.559, 9.235, 23.699], [8.561, 5.354, 22.226], [8.544, 10.304, 20.069], [10.312, 6.469, 21.935], [1.56, 1.544, 23.749], [1.46, 1.103, 18.158], [8.706, 7.742, 19.982], [10.309, 5.13, 18.204], [10.305, 3.657, 19.615], [3.311, 7.941, 23.326], [5.061, 1.544, 23.751], [10.306, 10.248, 18.136], [1.076, 1.047, 16.114], [10.31, 1.218, 21.938], [10.149, 5.849, 14.575], [10.149, 7.539, 18.003], [5.062, 6.794, 23.751], [5.024, 6.258, 18.449], [6.81, 9.19, 21.742], [10.31, 3.942, 21.745], [6.982, 7.097, 18.424], [6.879, 8.761, 19.669], [10.326, 7.307, 15.95], [6.812, 7.94, 23.326], [1.551, 7.748, 19.78], [1.729, 6.75, 16.44], [5.057, 3.985, 23.7], [8.558, 3.987, 23.701], [9.067, 8.851, 15.57], [6.811, 1.218, 21.939], [3.334, 2.05, 18.081], [8.563, 6.794, 23.751], [5.061, 0.104, 22.226], [10.242, 2.306, 18.066], [5.142, 0.519, 16.285], [3.311, 3.941, 21.741], [3.294, 3.541, 19.647], [6.749, 3.556, 19.629], [1.56, 0.105, 22.224], [3.285, 4.986, 18.241], [5.061, 5.355, 22.227], [5.06, 9.235, 23.699], [8.56, 0.106, 22.226], [6.811, 3.94, 21.743], [8.706, 0.791, 16.199], [3.285, 8.939, 19.626], [1.559, 9.235, 23.697], [5.132, 5.032, 20.109], [8.46, 5.106, 19.986], [3.311, 9.189, 21.742], [10.311, 2.691, 23.327], [1.609, 6.188, 18.456], [1.56, 5.355, 22.227], [1.56, 6.794, 23.751], [6.823, 2.018, 18.136], [5.694, 4.016, 13.399], [5.164, 4.088, 15.088], [9.69, 2.699, 13.021], [9.486, 8.819, 11.211], [2.665, 8.487, 16.476], [7.443, 4.68, 14.349], [5.351, 6.438, 16.398], [8.328, 1.595, 12.493], [7.619, 9.784, 16.205], [5.05, 7.791, 19.872], [8.682, 6.388, 18.643], [6.367, 9.221, 14.928], [7.372, 8.72, 13.316], [7.06, 9.864, 17.957], [8.262, 6.149, 16.207], [3.804, 8.966, 15.201], [8.89, 4.702, 11.519], [10.368, 0.007, 15.359], [6.395, 5.099, 16.088], [5.008, 10.284, 19.837], [3.391, 7.534, 18.06], [1.605, 10.32, 20.048], [2.847, 9.904, 17.797]]}, "structure_after_r2SCAN": {"cell_angstrom": [10.5, 10.5, 29.0], "elements": "O O Si O O O O O O O Si O O O Si Si O O Si Si O O Si Si O O Si O Si Si O Si Si Si Si Si O Si Si O Si O Si O O O O O Si O O O O O O Si O O O O O O O Si O O Si O O O O O Hf O O Hf O O O O O Hf Hf Hf O Hf O O O O Hf O O O Hf O O Hf Hf O O O O O O O Hf O O O Hf Hf Hf O O O O O O O O Hf O O O Hf Hf Hf O Hf O Hf O O Hf O O O O Hf Hf Hf O O Ti O O O Ti O O Ga Ga O Ti O Ti O O O O Ti Ti O O O O", "tags": "01011101001011010000100101111100011100000000010100001111011111011111100021121221221111222221221111221121121221112112212122112112122221121122122111111111111111111111111", "positions_angstrom": [[8.918, 8.432, 8.427], [4.677, 0.255, 13.531], [9.775, 1.052, 7.194], [6.583, 2.182, 13.057], [2.184, 6.796, 10.431], [5.501, 0.633, 11.102], [4.837, 8.443, 8.025], [0.988, 8.731, 15.609], [6.283, 1.078, 8.641], [0.777, 1.049, 6.606], [0.161, 9.632, 11.947], [5.702, 6.305, 5.597], [0.502, 0.433, 11.096], [5.056, 6.67, 10.046], [7.134, 6.383, 6.469], [4.891, 9.9, 14.866], [3.78, 4.45, 5.342], [2.109, 9.531, 5.482], [1.842, 8.138, 6.323], [5.511, 2.351, 7.996], [1.487, 8.737, 11.975], [2.535, 3.349, 7.296], [4.111, 5.93, 5.993], [8.976, 5.344, 10.024], [6.579, 3.515, 7.773], [10.408, 10.107, 13.479], [0.457, 1.519, 9.929], [7.893, 10.338, 13.026], [2.69, 8.18, 11.072], [8.434, 8.359, 9.947], [4.159, 5.885, 7.617], [8.142, 3.76, 7.495], [2.794, 3.078, 8.865], [8.476, 5.649, 14.379], [1.397, 5.398, 10.47], [10.165, 3.727, 11.901], [8.94, 2.442, 6.894], [2.239, 0.499, 6.18], [9.228, 8.556, 6.837], [8.087, 7.658, 6.067], [5.133, 6.892, 8.46], [8.111, 5.044, 6.47], [3.501, 2.99, 6.031], [4.367, 2.756, 9.064], [4.866, 2.257, 6.521], [8.12, 6.978, 13.55], [2.849, 6.98, 5.674], [8.152, 6.755, 10.172], [3.508, 9.333, 8.355], [3.264, 0.193, 7.461], [6.653, 6.576, 8.011], [2.259, 8.384, 7.892], [7.216, 9.442, 9.962], [0.964, 4.752, 11.933], [5.366, 5.535, 12.422], [5.225, 1.379, 12.495], [0.204, 7.961, 6.38], [2.364, 4.367, 9.706], [7.976, 1.415, 10.708], [6.292, 8.061, 12.001], [3.84, 7.731, 12.113], [4.337, 2.736, 12.498], [8.663, 4.085, 9.006], [6.796, 0.518, 10.095], [3.253, 9.287, 9.982], [0.015, 5.731, 9.682], [5.167, 6.934, 11.643], [1.935, 1.785, 9.335], [10.48, 2.898, 10.552], [9.102, 10.183, 6.585], [2.8, 1.732, 5.249], [9.939, 0.973, 8.814], [10.275, 7.638, 23.183], [1.495, 2.25, 19.643], [8.516, 2.3, 19.769], [6.774, 2.39, 23.186], [1.522, 4.728, 19.99], [1.528, 3.683, 23.558], [3.275, 0.915, 21.796], [5.024, 2.221, 19.733], [10.273, 8.889, 21.6], [3.275, 2.388, 23.184], [5.061, 0.803, 18.117], [8.614, 0.844, 18.261], [6.392, 4.369, 17.738], [10.322, 8.696, 19.497], [8.525, 1.244, 23.61], [3.275, 6.166, 21.798], [6.776, 6.165, 21.798], [8.523, 8.933, 23.558], [8.525, 5.052, 22.085], [8.508, 10.018, 19.927], [10.276, 6.167, 21.794], [1.524, 1.242, 23.608], [1.436, 0.843, 18.048], [8.67, 7.458, 19.866], [10.272, 4.881, 18.074], [10.269, 3.395, 19.476], [3.275, 7.639, 23.185], [5.024, 1.242, 23.609], [10.27, 9.986, 17.993], [1.064, 0.82, 16.022], [10.274, 0.916, 21.797], [10.083, 5.616, 14.413], [10.07, 7.291, 17.856], [5.025, 6.492, 23.61], [4.987, 6.002, 18.309], [6.774, 8.888, 21.601], [10.274, 3.64, 21.603], [6.95, 6.861, 18.286], [6.838, 8.497, 19.527], [10.267, 7.063, 15.804], [6.776, 7.638, 23.185], [1.507, 7.471, 19.618], [1.658, 6.502, 16.306], [5.021, 3.683, 23.558], [8.521, 3.685, 23.56], [9.013, 8.65, 15.468], [6.775, 0.916, 21.798], [3.302, 1.785, 17.968], [8.527, 6.492, 23.61], [5.025, -0.198, 22.085], [10.216, 2.048, 17.952], [5.098, 0.288, 16.176], [3.274, 3.639, 21.6], [3.262, 3.268, 19.504], [6.716, 3.3, 19.484], [1.524, -0.197, 22.082], [3.261, 4.724, 18.101], [5.024, 5.053, 22.085], [5.024, 8.933, 23.558], [8.523, -0.196, 22.085], [6.774, 3.638, 21.602], [8.657, 0.582, 16.114], [3.243, 8.662, 19.478], [1.523, 8.933, 23.556], [5.102, 4.758, 19.967], [8.418, 4.831, 19.851], [3.275, 8.887, 21.6], [10.275, 2.389, 23.186], [1.584, 5.914, 18.298], [1.524, 5.053, 22.085], [1.524, 6.492, 23.61], [6.796, 1.784, 18.006], [5.561, 3.914, 13.281], [5.088, 3.916, 14.992], [9.646, 2.682, 13.02], [9.428, 8.789, 11.217], [2.616, 8.244, 16.331], [7.346, 4.518, 14.179], [5.314, 6.239, 16.275], [8.281, 1.574, 12.5], [7.551, 9.588, 16.071], [5.01, 7.518, 19.73], [8.641, 6.134, 18.515], [6.322, 9.033, 14.782], [7.45, 8.632, 13.208], [6.994, 9.636, 17.833], [8.217, 5.918, 16.051], [3.757, 8.761, 15.066], [8.884, 4.684, 11.518], [10.325, -0.201, 15.311], [6.353, 4.894, 15.946], [4.967, 10.009, 19.712], [3.355, 7.27, 17.911], [1.563, 10.034, 19.913], [2.795, 9.633, 17.658]]}, "run_times": ["melt and quench of 2 cells with the learned potential PET-MAD, 64 runs (167 atoms): 2,525 to 5,817 s each on 4 vCPUs (AMD EPYC, Intel Xeon).", "r²SCAN relaxation, 128 runs (167 atoms): 104 to 1,191 s each on 16 vCPUs (AMD EPYC, Intel Xeon).", "HSE06 single point, 4 runs (167 atoms): 773 to 1,158 s each on 16 vCPUs (Intel Xeon)."]}